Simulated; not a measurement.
{"material": "amorphous B₆₀Al₂₇Ge₈P₅ oxide", "family": "silicate glasses and oxynitrides", "design": {"base": "B", "second": "Ge", "second_percent": 8, "third": "P", "third_percent": 5, "fourth": "Al", "fourth_percent": 27, "nitrogen": 0}, "nominal_atomic_percent": {"Al": 10.42, "B": 23.17, "Ge": 3.09, "O": 61.39, "P": 1.93}, "method": "One cell of this glass, which learned potentials quenched from the melt and DFT then relaxed. One cell's values scatter about the glass's. Springs kept the hot anions from pairing. So fast a quench leaves more disorder than a real glass has, and the composition may really crystallise or unmix. VASP then calculated the cells in r²SCAN+rVV10 at one k-point, without spin. A cell counts as relaxed if no force is over 0.15 eV/Å. A learned potential proposes how the ions follow a strain or a field, and directions in which it slides are pinned. That can leave one cell's modulus a fifth too high. The moduli are Voigt's averages, an upper bound. Neighbours are counted within 1.32 times the cation's usual distance to its three nearest anions, and their means are over the cations. The mean bond length averages each kind of bond's median. The formation energy is from the elements' crystals and molecules, whose runs had their own cutoff and k-meshes, with no correction. The electrons' responses are plain r²SCAN's. The spectrum is of independent electrons on a finer mesh, with the empty bands raised by HSE06's shift. Tauc's line is fitted where α is 30,000 to 200,000 per cm, and no gap is given where it ends well below the cells' lowest transitions. The index is at 633 nm, from ε∞ in a finite field, with that spectrum's dispersion.", "check_against_measurements": {"summary": "Against measurements on dense films and bulk glasses of oxides and oxynitrides, this method's mean error, and its root-mean-square error in a change, were: density 1% low and 5% (45 cases); Young's modulus 18% low and 21% (29 cases); index 1% high and 3% (34 cases); dielectric constant κ 3% low and 37% (76 cases); Tauc gap 13% low and 23% (31 cases, and 1 with no value). Over amorphous materials of all sorts, they were 1% high and 2% for 50 bond lengths, and 1% high and 13% for 53 coordination numbers. No formation energy or thermal conductivity was compared.", "properties": {"density": {"bar": "met", "least_change_taken_as_resolved": "12%"}, "Young's modulus": {"bar": "missed, with an error in a change of 21% (23% among films), against a bar of 11% and 64% for predicting no change", "least_change_taken_as_resolved": "26%"}, "refractive index": {"bar": "missed, with an error in a change of 4.1% among films, against a bar of 3.5% and 19% for predicting no change", "least_change_taken_as_resolved": "7%"}, "dielectric constant κ": {"bar": "missed, with an error in a change of 37% (45% among films), against a bar of 15% and 90% for predicting no change", "least_change_taken_as_resolved": "57%"}, "Tauc gap": {"bar": "missed, with an error in a change of 23%, against a bar of 9% and 39% for predicting no change", "least_change_taken_as_resolved": "26%"}, "mean bond length": {"bar": "missed, with an error in a change of 2.7% among films, against a bar of 2% and 22% for predicting no change", "least_change_taken_as_resolved": "4%"}, "mean coordination number": {"bar": "missed, with an error in a change of 13% (15% among films), against a bar of 10% and 69% for predicting no change", "least_change_taken_as_resolved": "17%"}}}, "atoms_in_the_cell": {"Al": 11, "B": 23, "Ge": 3, "O": 62, "P": 2}, "density_g_per_cm3": 2.51, "youngs_modulus_gpa": 57.76, "mean_coordination": 3.564, "mean_bond_length_angstrom": 1.553, "formation_energy_ev_per_atom": -2.595, "static_dielectric_constant": 5.106, "refractive_index": 1.557, "tauc_gap_ev": 6.222, "bulk_modulus_gpa": 34.912, "shear_modulus_gpa": 23.59, "electronic_dielectric_constant": 2.393, "hse06_gap_between_levels_at_gamma_ev": 6.004, "failures": [], "structure_from_the_learned_potential": {"cubic_cell_side_angstrom": 10.624, "positions_angstrom": {"Al": [[5.769, 5.356, 1.348], [4.251, 4.058, 5.116], [10.255, 4.321, 8.927], [3.989, 3.383, 10.273], [2.975, 0.759, 9.133], [1.672, 6.598, 9.557], [6.626, 8.112, 8.414], [8.431, 2.19, 10.514], [5.866, 1.941, 8.548], [1.019, 2.12, 0.665], [10.565, 10.612, 10.337]], "B": [[9.16, 0.559, 5.336], [7.412, 7.889, 4.345], [8.334, 4.782, 0.586], [5.462, 0.221, 1.895], [4.72, 2.035, 3.301], [3.747, 1.955, 6.979], [1.967, 4.436, 3.545], [3.183, 9.567, 5.937], [0.245, 3.697, 6.228], [1.325, 6.522, 2.36], [6.527, 10.543, 10.192], [6.522, 3.686, 3.741], [9.743, 7.186, 5.083], [8.502, 5.769, 6.729], [4.004, 6.756, 7.803], [8.156, 6.647, 10.417], [8.678, 2.868, 4.854], [3.776, 7.092, 2.599], [2.136, 2.043, 3.027], [1.861, 4.214, 10.51], [7.986, 3.718, 8.225], [6.445, 5.99, 5.518], [3.152, 8.789, 8.417]], "Ge": [[0.572, 9.306, 5.35], [2.132, 4.486, 7.433], [5.012, 9.051, 4.024]], "O": [[10.483, 9.485, 1.056], [5.447, 1.556, 2.234], [0.555, 3.635, 10.338], [7.502, 5.853, 0.948], [0.458, 3.306, 7.551], [8.862, 0.354, 6.698], [8.195, 3.526, 0.96], [4.696, 6.647, 1.747], [8.873, 7.78, 0.355], [8.769, 7.896, 4.452], [9.486, 10.191, 9.003], [2.165, 9.894, 5.066], [1.46, 3.152, 3.461], [6.725, 3.401, 8.073], [5.156, 7.432, 7.683], [9.148, 5.387, 10.234], [9.865, 1.406, 0.451], [4.082, 7.613, 3.86], [10.109, 10.49, 4.671], [4.68, 9.989, 2.602], [2.568, 3.223, 0.701], [7.252, 6.233, 6.627], [0.404, 7.649, 4.872], [5.422, 2.817, 4.243], [1.554, 1.265, 2.118], [9.559, 6.186, 5.988], [3.424, 3.231, 6.461], [6.174, 4.431, 2.745], [2.732, 1.222, 7.48], [6.78, 9.074, 4.125], [3.383, 9.703, 9.32], [3.234, 4.722, 3.9], [8.457, 1.525, 4.707], [2.82, 8.96, 7.102], [2.748, 3.948, 9.076], [0.866, 5.603, 8.368], [7.748, 3.73, 4.369], [6.327, 9.646, 9.241], [5.294, 4.34, 0.052], [6.244, 10.37, 0.886], [6.671, 6.753, 4.406], [8.086, 8.737, 7.453], [10.563, 9.168, 7.046], [3.469, 5.726, 7.132], [1.1, 5.372, 3.014], [3.095, 7.397, 8.799], [8.881, 3.029, 9.018], [5.053, 1.582, 7.062], [0.113, 7.072, 1.83], [8.76, 4.777, 7.668], [7.049, 1.214, 9.798], [2.441, 7.252, 2.254], [4.406, 1.781, 9.64], [7.336, 6.909, 9.392], [2.012, 5.537, 0.224], [1.461, 0.845, 10.034], [5.569, 5.025, 5.556], [9.805, 3.311, 5.472], [4.476, 9.737, 5.552], [0.592, 7.861, 10.057], [3.423, 1.83, 3.561], [1.239, 4.542, 5.825]], "P": [[9.217, 9.726, 7.583], [10.346, 8.019, 0.696]]}}, "structure_relaxed_by_dft": {"cubic_cell_side_angstrom": 10.633, "positions_angstrom": {"Al": [[5.744, 5.404, 1.383], [4.264, 4.049, 5.056], [10.3, 4.298, 8.949], [3.905, 3.455, 10.233], [2.99, 0.762, 9.13], [1.735, 6.546, 9.553], [6.619, 8.125, 8.387], [8.416, 2.179, 10.533], [5.847, 2.024, 8.629], [0.977, 2.061, 0.671], [10.554, 0.004, 10.24]], "B": [[9.168, 0.518, 5.235], [7.44, 7.909, 4.418], [8.307, 4.793, 0.569], [5.461, 0.207, 1.882], [4.725, 2.05, 3.236], [3.802, 1.955, 6.944], [1.927, 4.463, 3.577], [3.184, 9.607, 5.997], [0.225, 3.613, 6.28], [1.309, 6.597, 2.444], [6.493, 10.537, 10.174], [6.551, 3.705, 3.735], [9.79, 7.163, 5.102], [8.547, 5.74, 6.743], [4.016, 6.758, 7.715], [8.153, 6.662, 10.405], [8.682, 2.827, 4.849], [3.789, 7.148, 2.698], [2.12, 2.061, 3.014], [1.692, 4.275, 0.291], [8.01, 3.746, 8.292], [6.465, 5.964, 5.503], [3.146, 8.772, 8.454]], "Ge": [[0.585, 9.289, 5.306], [2.193, 4.456, 7.38], [5.047, 9.1, 4.127]], "O": [[10.535, 9.499, 0.935], [5.434, 1.56, 2.163], [0.495, 3.69, 10.508], [7.472, 5.876, 0.915], [0.469, 3.247, 7.606], [8.848, 0.305, 6.595], [8.165, 3.533, 0.94], [4.721, 6.712, 1.848], [8.906, 7.78, 0.334], [8.801, 7.896, 4.515], [9.487, 10.22, 8.914], [2.174, 9.916, 5.103], [1.429, 3.176, 3.434], [6.728, 3.49, 8.22], [5.175, 7.431, 7.617], [9.144, 5.392, 10.236], [9.857, 1.382, 0.428], [4.081, 7.68, 3.961], [10.141, 10.467, 4.593], [4.74, 10.016, 2.687], [2.528, 3.248, 0.751], [7.286, 6.155, 6.615], [0.445, 7.618, 4.844], [5.438, 2.822, 4.183], [1.534, 1.254, 2.124], [9.613, 6.17, 6.017], [3.419, 3.17, 6.327], [6.222, 4.482, 2.754], [2.821, 1.159, 7.445], [6.813, 9.113, 4.267], [3.33, 9.696, 9.363], [3.206, 4.75, 3.897], [8.48, 1.494, 4.599], [2.82, 8.949, 7.137], [2.957, 3.904, 8.856], [0.918, 5.539, 8.401], [7.767, 3.72, 4.387], [6.319, 9.666, 9.193], [5.184, 4.403, 0.118], [6.176, 10.318, 0.848], [6.682, 6.78, 4.425], [8.077, 8.726, 7.425], [10.543, 9.139, 6.989], [3.434, 5.783, 6.997], [1.06, 5.419, 3.055], [3.139, 7.359, 8.797], [8.913, 3.017, 9.053], [5.125, 1.669, 7.107], [0.13, 7.152, 1.849], [8.813, 4.774, 7.71], [7.029, 1.218, 9.827], [2.447, 7.288, 2.347], [4.38, 1.797, 9.705], [7.344, 6.939, 9.372], [2.027, 5.56, 0.3], [1.44, 0.891, 9.986], [5.584, 4.998, 5.515], [9.769, 3.213, 5.567], [4.483, 9.812, 5.632], [0.612, 7.769, 10.045], [3.424, 1.886, 3.513], [1.204, 4.464, 5.83]], "P": [[9.203, 9.719, 7.509], [10.378, 8.022, 0.652]]}}, "run_times": ["melt and quench on the learned potential PET-MAD-S 1.6 (with VASP's single points, to correct its pressure), 6 runs (101 atoms): 3,196 to 5,104 s each on 4 vCPUs (Intel Xeon).", "r²SCAN+rVV10 relaxation in VASP, 6 runs (101 atoms): 561 to 4,243 s each on 16 vCPUs (AMD EPYC, Intel Xeon).", "r²SCAN response to a field in VASP, 4 runs (101 atoms): 1,023 to 1,814 s each on 16 vCPUs (AMD EPYC).", "r²SCAN+rVV10 force constants in VASP, 4 runs (101 atoms): 1,187 to 1,475 s each on 16 vCPUs (AMD EPYC).", "r²SCAN+rVV10 elastic constants in VASP, 5 runs (101 atoms): 1,787 to 2,295 s each on 16 vCPUs (AMD EPYC, Intel Xeon).", "HSE06 levels in VASP, 4 runs (101 atoms): 133 to 203 s each on 16 vCPUs (AMD EPYC).", "r²SCAN optical spectrum in VASP, 4 runs (101 atoms): 441 to 551 s each on 16 vCPUs (AMD EPYC, Intel Xeon).", "r²SCAN response to a field in VASP (again, by damped steps, as the Born charges had missed their sum rule) (101 atoms): 1,843 s on 16 vCPUs (AMD EPYC).", "r²SCAN+rVV10 elastic constants in VASP, with no result: 2,055 s on 16 vCPUs (AMD EPYC)."]}